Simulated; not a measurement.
{"step": "H in the O vacancy + H on a nearby anion → the vacancy + H₂, in a cell of charge +2", "site": "a vacancy of O", "place": "0.3 Å into the amorphous Hf₀.₅Zr₀.₅O₂ from interface 1, amorphous Hf₀.₅Zr₀.₅O₂ under amorphous SiO₂", "stack": "amorphous Hf₀.₅Zr₀.₅O₂ on amorphous SiO₂", "series": ["the reactions of one O vacancy (at O71, a vacancy of O) in a stack of amorphous Hf₀.₅Zr₀.₅O₂ on amorphous SiO₂, by the reagent", "H in the O vacancy + H on a nearby anion → the vacancy + H₂, in a cell of charge +2, at the vacancy that O71 leaves in a stack of amorphous HfO₂ on amorphous SiO₂, and in stacks of the same bonding, by the share of Zr among Hf and Zr"], "model": "The clean cell has 225 atoms and is 11.0 × 11.0 Å in the plane. It repeats 12 Å of amorphous Hf₀.₅Zr₀.₅O₂ and 12 Å of amorphous SiO₂, with no vacuum. The periodic stack has 12 Å of amorphous Hf₀.₅Zr₀.₅O₂ and 12 Å of amorphous SiO₂, with two abrupt interfaces and no hydrogen. Both glasses were melted and quenched together, with walls to keep their cations from mixing, on the learned potential NEP89, and then annealed on the learned potential PET-MAD, while a restraint kept the layers from polarising along the normal. This one was chosen from 12 that r²SCAN relaxed, by their energies, gaps, built-in fields and odd coordinations. It was made with Hf, of which Zr then replaced half. r²SCAN aged it by keeping whichever of 483 local disturbances lowered it, and relaxed its atoms and its period at a fixed area. It is one model of many possible local structures.", "method": "Plane-wave PAW DFT in our DFT code, with waves that fade out about a cutoff of 510 eV and end at 561, the one k-point (¼, ¼, ¼) and 0.01 eV of Gaussian smearing. A model of springs sketched routes for this step, with its possible partners and the sides from which they meet. A learned potential followed those, and proposed 4 routes. The meta-GGA r²SCAN took a single point at each one's top, and relaxed the ends of the lowest 3, with all atoms free in a fixed lattice. It ran a climbing-image nudged elastic band of five inner images on 1 of them. The screened hybrid HSE06 then relaxed that route's ends and band again. The values in the double range-separated hybrid HISS are single points on HSE06's structures. A charge's periodic images are removed by this study's own solution of Komsa and Pasquarello's model for layered dielectrics. A band edge is the bulk's in the same functional, lined up by the potential in its layer. Every functional's start, top and end were solved with a search for lower electronic states. This is one step at one site of one model, and another mechanism can be lower. The energies have no vibrations, tunnelling or temperature.", "known_errors": "Against 10 measured activation energies of H₂'s reaction with dangling bonds and of the H's loss, with zero-point terms, HSE06 was 0.35 eV off on average (16% of their size). That missed our marks, but beat predicting no change between like cases. The others' mean misses were: HISS 0.36 eV (17%), r²SCAN 0.39 eV (18%). At the Si and Ge of a channel, its barriers counted from H₂ in the gas were on average 0.33 eV too low (21%), and its energies to free an H atom 0.48 eV too high (18%). Some of the measured barriers count from H₂ dissolved in the oxide, which could move that first error by 0.1 eV (6%) either way. Those are all in Si, SiGe, SiC or SiO₂, and no other material's, passivant's or step's energy was checked. In 162 cases drawn at random, a wider search from another seed found a top over 0.1 eV lower in r²SCAN for 11, by up to 1.05 eV (65% of its barrier). In 124 cases, VASP's r²SCAN barrier on the same structures differed by 0.01 eV on average (0.9%).", "notes": ["In HSE06 and r²SCAN an atom over 5 Å away moves by over 0.4 Å between the ends, so the energies may include a change in the stack itself.", "In r²SCAN the path passes a well of at least 0.75 eV, so it is more than one step, and only one of its tops was climbed."], "conventions": "The reaction energy is the end's less the start's. Each is this route's own local minimum, with the reactants or the products side by side, and their lowest form can lie well under it. Atoms keep their numbers in the clean stack, but for added ones and the site's own H, which follow those, and z runs across the layers. Each near atom is given in one periodic image, so a bond may cross the cell's edge. An IAO charge is an atom's charge in our DFT code's intrinsic atomic orbitals. This thin cell's gap is wider than the bulk's, so it can hold a carrier on atoms that it would leave in a thick layer.", "bonds_in_HSE06": {"broken": ["Zr11–O69", "Zr19–H226", "Hf20–O50", "Si131–H226", "O209–H227"], "formed": ["Hf14–O50", "Si131–O209", "H226–H227"]}, "barrier_eV": {"HSE06": 2.03, "HISS": 2.2, "r²SCAN": 2.03}, "reverse_barrier_eV": {"HSE06": 1.67, "HISS": 1.73, "r²SCAN": 1.7}, "reaction_energy_eV": {"HSE06": 0.36, "HISS": 0.46, "r²SCAN": 0.33}, "agreement_of_the_functionals": {"spread_of_the_barrier": "0.17 eV, or 8% of HSE06's barrier", "all_give_the_reaction_energy_one_sign": true}, "paths": {"HSE06": {"distance_along_it_angstrom": [0.0, 2.32, 4.27, 6.51, 8.76, 10.19, 12.19], "uncorrected_energy_eV": [0.0, 0.31, 0.35, 2.04, 1.16, 1.19, 0.4], "lengths_angstrom": {"Zr11–O69": [2.83, 2.76, 2.75, 2.75, 2.77, 3.15, 3.19], "Hf14–O50": [2.86, 2.96, 2.98, 2.99, 2.9, 2.25, 2.24], "Zr19–H226": [2.3, 2.3, 2.69, 3.19, 3.14, 3.13, 3.07], "Hf20–O50": [2.36, 2.34, 2.33, 2.31, 2.37, 3.04, 3.05], "Si131–O209": [3.28, 3.1, 3.02, 2.83, 3.11, 2.59, 1.71], "Si131–H226": [1.5, 1.49, 1.48, 1.7, 3.07, 3.17, 2.63], "O209–H227": [1.0, 0.96, 1.01, 1.51, 2.83, 2.74, 2.46], "H226–H227": [3.77, 3.18, 2.61, 0.85, 0.74, 0.75, 0.75]}}, "r²SCAN": {"distance_along_it_angstrom": [0.0, 2.77, 5.61, 8.07, 9.8, 10.65, 12.93], "uncorrected_energy_eV": [0.0, 0.21, 2.04, 0.46, 1.21, 1.17, 0.36], "lengths_angstrom": {"Zr11–O69": [2.76, 2.65, 2.68, 2.84, 3.1, 3.06, 3.14], "Hf14–O50": [2.83, 2.96, 2.96, 2.61, 2.25, 2.29, 2.24], "Zr19–H226": [2.3, 2.35, 3.14, 3.15, 3.06, 3.02, 2.95], "Hf20–O50": [2.37, 2.33, 2.31, 2.57, 3.03, 2.97, 3.03], "Si131–O209": [3.28, 3.1, 2.84, 1.72, 2.17, 2.93, 1.71], "Si131–H226": [1.5, 1.49, 1.71, 2.66, 3.03, 3.17, 2.64], "O209–H227": [1.0, 1.04, 1.53, 2.46, 2.67, 2.81, 2.44], "H226–H227": [3.77, 2.88, 0.85, 0.74, 0.74, 0.75, 0.75]}}}, "hydrogen's_vibrations_in_r²SCAN": {"moving_atoms_with_all_others_held": ["H226", "H227"], "harmonic_modes_per_cm": {"start": [743, 816, 981, 1249, 2123, 2955], "top": ["268i", 560, 969, 1165, 1484, 2921], "end": [211, 347, 479, 560, 659, 4343]}, "zero_point_energy_to_add_eV": {"barrier": {"H": -0.11, "D": -0.077}, "reverse_barrier": {"H": 0.031, "D": 0.022}, "reaction_energy": {"H": -0.141, "D": -0.099}}}, "rates": {"about": "Estimates as (kT/h) exp(−barrier/kT), with any zero-point term above, and with no entropy or tunnelling. They are for atoms that already lie as at that end, so the supply of a reactant isn't in them. A barrier under 0.15 eV has none, nor has a path with no top between its ends, or an end that is held or that lies over a dip. The isotope ratio is from the harmonic partition functions of the modes above. An error of 0.1 eV is a factor of 18 at 125 °C, and of 6 at 400 °C.", "forward at 125 °C": {"log10_per_second": {"HSE06": -11.4, "HISS": -13.5, "r²SCAN": -11.4}, "spread_in_decades": 2.1, "rate_over_that_with_D_for_every_moving_H": 2.6}, "forward at 400 °C": {"log10_per_second": {"HSE06": -1.2, "HISS": -2.5, "r²SCAN": -1.2}, "spread_in_decades": 1.3, "rate_over_that_with_D_for_every_moving_H": 1.9}, "reverse at 125 °C": {"log10_per_second": {"HSE06": -8.6, "HISS": -9.4, "r²SCAN": -9.0}, "spread_in_decades": 0.8, "rate_over_that_with_D_for_every_moving_H": 1.4}, "reverse at 400 °C": {"log10_per_second": {"HSE06": 0.4, "HISS": 0.0, "r²SCAN": 0.2}, "spread_in_decades": 0.4, "rate_over_that_with_D_for_every_moving_H": 1.6}}, "electrons_in_HSE06": {"gap of amorphous Hf₀.₅Zr₀.₅O₂, eV": 5.31, "start": {"iao_charges": {"H226": -0.23, "H227": 0.4, "Si131": 1.61, "Zr19": 1.58, "O209": -0.8}, "localised orbitals over the valence edge of amorphous Hf₀.₅Zr₀.₅O₂": [{"eV": 4.61, "spin": "both", "filling": 0.0, "largest_shares": {"Zr19": 0.43, "H226": 0.07}}]}, "top": {"iao_charges": {"H226": 0.0, "H227": 0.15, "Si131": 1.74, "Zr19": 1.59, "O209": -0.87}, "localised orbitals over the valence edge of amorphous Hf₀.₅Zr₀.₅O₂": [{"eV": 4.93, "spin": "both", "filling": 0.0, "largest_shares": {"Zr19": 0.23, "Zr23": 0.08, "Hf14": 0.07, "O43": 0.05}}]}, "end": {"iao_charges": {"H226": 0.02, "H227": 0.01, "Si131": 1.79, "Zr19": 1.61, "O209": -0.89}, "localised orbitals over the valence edge of amorphous Hf₀.₅Zr₀.₅O₂": [{"eV": 4.95, "spin": "both", "filling": 0.0, "largest_shares": {"Zr19": 0.29, "Hf14": 0.09, "O198": 0.05, "O43": 0.05}}]}}, "ends_in_HSE06": {"start": [{"atom": "H226", "bonds_angstrom": {"Si131": 1.499, "Zr19": 2.298}, "bond_angles_degrees": [125.7]}, {"atom": "H227", "bonds_angstrom": {"O209": 0.997}}, {"atom": "Si131", "bonds_angstrom": {"H226": 1.499, "O61": 1.584, "O76": 1.613, "O83": 1.621}, "bond_angles_degrees": [104.9, 107.8, 108.0, 109.7, 111.5, 114.5]}, {"atom": "Zr19", "bonds_angstrom": {"O43": 1.911, "O100": 1.965, "O47": 2.049, "O209": 2.145, "O198": 2.187, "H226": 2.298}}, {"atom": "O209", "bonds_angstrom": {"H227": 0.997, "Si148": 1.684, "Zr19": 2.145}, "bond_angles_degrees": [110.9, 113.7, 135.3]}], "end": [{"atom": "H226", "bonds_angstrom": {"H227": 0.745}}, {"atom": "H227", "bonds_angstrom": {"H226": 0.745}}, {"atom": "Si131", "bonds_angstrom": {"O61": 1.59, "O83": 1.615, "O76": 1.638, "O209": 1.712}, "bond_angles_degrees": [88.4, 108.3, 109.9, 110.5, 117.6, 121.1]}, {"atom": "Zr19", "bonds_angstrom": {"O43": 1.943, "O100": 1.944, "O47": 2.062, "O198": 2.084, "O209": 2.172}}, {"atom": "O209", "bonds_angstrom": {"Si131": 1.712, "Si148": 1.752, "Zr19": 2.172}, "bond_angles_degrees": [87.1, 133.3, 134.4]}]}, "near_atoms_in_HSE06_angstrom": {"start": {"H227": [3.06, 1.47, -0.14], "H226": [-0.41, 0.04, -0.51], "O209": [2.09, 1.23, -0.04], "Si131": [-1.02, 0.57, 0.76], "Si148": [1.69, 1.03, 1.58], "O76": [0.12, 1.39, 1.55], "Zr19": [1.01, 1.19, -1.89], "O83": [-2.15, 1.63, 0.26], "O61": [-1.66, -0.62, 1.58], "O88": [0.16, -2.41, 1.58], "O48": [1.91, -0.45, 2.05], "O100": [0.2, -0.09, -3.14], "O177": [0.37, -2.89, -1.82], "O47": [-0.35, 2.71, -2.04], "Si122": [-1.04, -1.82, 2.51], "O198": [2.65, -0.22, -2.22], "O116": [2.65, 2.08, 2.29], "O193": [-2.49, 1.01, -2.89], "O91": [-2.52, -1.98, -2.57], "Hf8": [-1.72, -0.56, -3.86], "Si134": [-3.29, 2.09, 1.42], "Hf10": [-1.49, -3.71, -2.12], "O43": [2.01, 2.34, -3.05], "O95": [-4.09, 0.72, 1.64], "O196": [-2.38, 2.78, 2.56], "O164": [4.45, 2.16, 0.31], "Si129": [3.96, 2.85, 1.75], "O46": [4.99, -0.64, 0.28], "Hf14": [3.28, 0.85, -4.0], "Zr1": [0.68, 4.29, -3.06], "O206": [3.54, 4.31, 1.32], "O69": [-3.67, -0.8, -4.56], "Si153": [-5.26, 2.75, -0.53], "Hf20": [-4.34, -2.57, -3.51], "O50": [5.32, -0.76, -2.8], "Zr11": [-2.89, -0.28, -7.23]}, "top, those over 0.1 Å from the start": {"H227": [0.0, 0.0, 0.0], "H226": [-0.75, -0.4, -0.01], "O209": [1.28, 0.8, -0.01], "Si131": [-1.22, 0.57, 1.3], "Si148": [1.53, 0.93, 1.6], "O76": [-0.01, 1.25, 2.07], "Zr19": [1.15, 1.29, -1.94], "O83": [-2.15, 1.55, 0.45], "O61": [-1.87, -0.68, 1.98], "O88": [0.08, -2.35, 1.64], "O48": [1.95, -0.47, 2.22], "O100": [0.25, -0.04, -3.07], "O47": [-0.27, 2.78, -2.09], "Si122": [-1.09, -1.95, 2.7], "O198": [2.8, -0.07, -2.26], "O116": [2.5, 2.12, 1.93], "O193": [-2.4, 1.07, -2.92], "Si134": [-3.41, 2.12, 1.46], "O43": [2.13, 2.49, -3.13], "O95": [-4.17, 0.74, 1.7], "O196": [-2.51, 2.82, 2.62], "O164": [4.45, 2.12, 0.1], "Si129": [3.89, 2.79, 1.5], "Hf14": [3.37, 0.98, -4.06], "Zr1": [0.75, 4.36, -3.1], "O206": [3.63, 4.3, 1.14], "O69": [-3.57, -0.75, -4.62], "O50": [5.48, -0.72, -2.79]}, "end, those over 0.1 Å from the start": {"H227": [-1.03, -0.91, -0.81], "H226": [-1.62, -0.49, -1.0], "O209": [0.47, 0.72, 0.27], "Si131": [-0.96, 0.76, 1.22], "Si148": [1.36, 0.98, 1.76], "O76": [-0.06, 1.35, 2.46], "Zr19": [0.87, 1.09, -1.83], "O83": [-2.04, 1.69, 0.46], "O48": [2.01, -0.4, 2.14], "O100": [0.16, -0.03, -3.24], "O198": [2.46, -0.24, -2.0], "O116": [2.34, 2.19, 1.59], "O91": [-2.44, -2.09, -2.67], "O43": [2.02, 2.29, -2.84], "O196": [-2.47, 2.86, 2.66], "O164": [4.45, 2.18, 0.09], "Si129": [3.82, 2.82, 1.44], "Hf14": [3.35, 0.82, -3.74], "Zr1": [0.8, 4.23, -3.03], "O206": [3.66, 4.37, 1.15], "O69": [-3.79, -0.79, -4.37], "Hf20": [-4.26, -2.67, -3.57], "O50": [4.94, -0.37, -2.71], "Zr11": [-2.87, -0.21, -7.37]}}, "other_routes_in_r²SCAN": ["Its start relaxed to quite another structure."], "run_times": ["r²SCAN relaxation in our DFT code (225 atoms): 88 s on 16 vCPUs (AMD EPYC).", "r²SCAN single point with a search for lower states in our DFT code, 4 runs (225 to 226 atoms): 170 to 435 s each on 16 vCPUs (AMD EPYC, Intel Xeon).", "sketches of the reaction's routes from a model of springs: 4 s on 2 vCPUs (AMD EPYC).", "searches for saddles and their ends with a learned potential, and not DFT (226 atoms): 52 s on one shared H100.", "r²SCAN single point in our DFT code, 4 runs (226 atoms): 40 to 90 s each on 16 vCPUs (AMD EPYC, Intel Xeon).", "r²SCAN relaxation of a reaction's end in our DFT code, 6 runs (226 atoms): 120 to 474 s each on 16 vCPUs (AMD EPYC, Intel Xeon).", "r²SCAN elastic band in our DFT code (226 atoms): 1,739 s on 16 vCPUs (AMD EPYC).", "HSE06 relaxation in our DFT code (225 atoms): 561 s on 16 vCPUs (AMD EPYC).", "HSE06 single point with a search for lower states in our DFT code (225 atoms): 45 s on one H200.", "HSE06 relaxation of a reaction's end in our DFT code, 2 runs (226 atoms): 768 to 980 s each on 16 vCPUs (AMD EPYC 9755, Intel Xeon).", "HSE06 elastic band in our DFT code (226 atoms): 3,656 s on 32 vCPUs (AMD EPYC).", "HSE06 single point with a search for lower states in our DFT code, 3 runs (226 atoms): 1,229 to 1,436 s each on 32 vCPUs (AMD EPYC, Intel Xeon).", "HISS single point with a search for lower states in our DFT code, 3 runs (226 atoms): 839 to 2,635 s each on 32 vCPUs (AMD EPYC, Intel Xeon).", "HISS single point with a search for lower states in our DFT code (225 atoms): 69 s on one H200.", "r²SCAN displacements of hydrogen in our DFT code, 3 runs (226 atoms): 411 to 592 s each on 16 vCPUs (AMD EPYC 9755, Intel Xeon)."]}